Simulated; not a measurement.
{"formula": "Rh3PdGe2", "space_group": "Pmc2_1", "property": "plasma frequency and Fermi velocity", "method": {"name": "r²SCAN", "program": "The DFT code and BoltzTraP2 26.3.1", "known_error": "In our tests on 28 metals, its plasma frequencies missed the measured ones by 13% in the median and were mostly too high, most of all in the magnets Fe and FeSn, at 1.7 and 2.6 times the measured."}, "notes": ["BoltzTraP2 interpolated the bands from 520 irreducible k-points. The sums over the Fermi surface are at 300 K, without spin–orbit coupling. The plasma frequency is Drude's, unscreened. All electrons are taken to have one mean free path λ, which isn't calculated. Correlations that make electrons heavier are left out."], "values": {"plasma_frequency_eV": 2.92, "rms_fermi_velocity_1e5_m_per_s": 2.75, "resistivity_times_mean_free_path_1e-16_ohm_m2": 17.9, "lowest_plasma_frequency_eV": 2.31, "highest_plasma_frequency_eV": 3.77, "resistivity_times_mean_free_path_along_best_axis_1e-16_ohm_m2": 12.0, "resistivity_times_mean_free_path_along_worst_axis_1e-16_ohm_m2": 25.2}, "structure": {"cell": {"a": 4.025, "b": 7.504, "c": 5.645}, "sites": [["Rh", "2a", 0, 0.0519, 0], ["Rh", "2a", 0, 0.322, 0.3681], ["Rh", "2b", 0.5, 0.1807, 0.6889], ["Pd", "2b", 0.5, 0.4468, 0.0609], ["Ge", "2a", 0, 0.3514, 0.8007], ["Ge", "2b", 0.5, 0.1389, 0.2596]], "relaxed_in": "r²SCAN", "starting_structure": "a calculated one from the Alexandria database"}, "ground_state": {"method": "r²SCAN", "program": "dft", "energy_above_hull_meV_per_atom": 8, "magnetic_order": "none"}, "notes_on_the_results": {"notes": ["The plasma frequency is 3.77 eV along b, 2.45 along a and 2.31 along c, with a root mean square of 2.92. On their own k-mesh, these sums have 0.61 states per eV and atom at the Fermi level.", "The resistivity times λ is 12.0 × 10⁻¹⁶ Ω m² along b, 22.4 along a and 25.2 along c, with a harmonic mean of 17.9."]}, "run_times": {"this_property": ["r²SCAN single point with band energies, 5 runs (12 atoms, 280 k-points): from 9 s (bands at 88 k-points) to 2.0 min (bands at 320 k-points) on 16 vCPUs, summing to 4.7 min.", "BoltzTraP2, band interpolation and Boltzmann transport, 3 runs (12 atoms, 7 bands): from 3 s (88 irreducible k-points) to 5 s (220 irreducible k-points) on 4 vCPUs (Intel Xeon), summing to 12 s.", "Together these used 76 vCPU-minutes."]}}